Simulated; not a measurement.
{"material": "GaSe on antimonene", "family": "stacked monolayers of unlike semiconductors", "design": {"first": "antimonene", "second": "GaSe"}, "what": "The band offsets of one monolayer on another. The barrier for an electron is the second sheet's conduction edge less the first's, and for a hole the first's valence edge less the second's. Where a sheet's two faces are of different elements, the one named last faces the other sheet. A polar sheet's free structure may be given either way up. No sheet's stability was tested. Structures are Cartesian, in Å.", "method": "Each free sheet is relaxed in r²SCAN+rVV10 within its structure type, after a rough relaxation in PBEsol. Its band edges against the vacuum are HSE06's, with r²SCAN's shift by spin–orbit coupling. A slightly strained common cell, relaxed in r²SCAN+rVV10, adds the dipole that joining makes. It stands for a twisted or incommensurate stack, on which the spacing and binding depend. The sheets' mixing of states and screening of each other are left out, as are excitons, and an alloy is one ordered cell. All is in VASP, without spin polarisation.", "check_against_measurements": {"summary": "No barrier for electrons was scored against a measurement in this family. Five between dichalcogenides of Mo, W or Pt were missed by 0.07 eV on average (Baranowski 2017, Li 2021, Catanzaro 2023, Zhao 2024, Zhang 2025). The one that was found for another sheet, from MoS₂ into BN, is converted from two measurements for holes that disagree (Xing 2020, Huberich 2026), and the calculation is 1.3 eV under their mean. The barrier for holes failed its check, mostly through doubtful measurements that it missed by up to 2.8 eV, as from WSe₂ into SnS₂ (Zribi 2019). It was 0.4 to 0.5 eV too small into BN from three dichalcogenides (Ulstrup 2019, Sushko 2020, Magorrian 2022), and 0.4 too large from MoSe₂ into PbI₂ (Xiao 2020). From WS₂ into GaS it is 0.97 eV, against 0.58 for stoichiometric GaS and 0.92 for a sulphur-poor film (Lu 2021). The least change below is a guess from those misses. No binding energy was checked.", "properties": {"barrier for electrons": {"bar": "unchecked", "least_change_taken_as_resolved": "0.6 eV"}}, "failed": {"barrier for holes": "an error in a change of 1.12 eV, against a bar of 0.35 and 1.07 for predicting no change, mostly through three doubtful measurements among nine"}}, "caution": "Some of these results are doubtful; see the notes after them.", "first": {"name": "antimonene", "formula": "Sb", "structure_type": "a buckled honeycomb", "edges_against_the_facing_vacuum_eV": {"r2SCAN": {"valence": -5.048, "conduction": -3.543}, "HSE06": {"valence": -5.178, "conduction": -3.441}, "HSE06_with_spin_orbit_shift": {"valence": -4.907, "conduction": -3.442}}, "edges_in_this_cell's_zone": ["Γ", "0.59 Å⁻¹ from Γ"], "gap_eV": 1.466, "least_direct_gap_eV": 1.919, "vacuum_rise_from_far_to_facing_side_eV": -0.0, "before_relaxing": {"symbols": ["Sb", "Sb"], "cell": [[4.292, 0.0, 0.0], [-2.146, 3.716981, 0.0], [0.0, 0.0, 15.506512]], "positions": [[0.0, 0.0, 7.0], [0.0, 2.477987, 8.506512]]}, "relaxed": {"symbols": ["Sb", "Sb"], "cell": [[4.071427, 0.0, 0.0], [-2.035714, 3.525959, 0.0], [0.0, 0.0, 15.631252]], "positions": [[0.0, 0.0, 7.0], [0.0, 2.35064, 8.631252]]}}, "second": {"name": "GaSe", "formula": "GaSe", "structure_type": "like GaSe, with pairs of bonded cations", "edges_against_the_facing_vacuum_eV": {"r2SCAN": {"valence": -6.069, "conduction": -3.491}, "HSE06": {"valence": -6.356, "conduction": -3.353}, "HSE06_with_spin_orbit_shift": {"valence": -6.333, "conduction": -3.35}}, "edges_in_this_cell's_zone": ["0.28 Å⁻¹ from Γ", "Γ"], "gap_eV": 2.983, "least_direct_gap_eV": 3.05, "vacuum_rise_from_far_to_facing_side_eV": 0.0, "before_relaxing": {"symbols": ["Se", "Ga", "Ga", "Se"], "cell": [[3.7268, 0.0, 0.0], [-1.8634, 3.227503, 0.0], [0.0, 0.0, 18.655148]], "positions": [[0.0, 2.151669, 7.0], [0.0, 0.0, 8.107574], [0.0, 0.0, 10.547574], [0.0, 2.151669, 11.655148]]}, "relaxed": {"symbols": ["Se", "Ga", "Ga", "Se"], "cell": [[3.751026, 0.0, 0.0], [-1.875513, 3.248484, 0.0], [0.0, 0.0, 18.760122]], "positions": [[-0.0, 2.165656, 7.0], [-0.0, 0.0, 8.164081], [-0.0, 0.0, 10.596041], [-0.0, 2.165656, 11.760122]]}}, "alignment": "type I, with both carriers lowest in antimonene", "barriers_from_first_into_second_eV": {"electron": 0.038, "hole": 1.479}, "stack": {"principal_strains": [[0.0111, 0.0111], [-0.0108, -0.0108]], "spacing_A": 3.757, "rigid_binding_meV_per_A2": 11.12, "rise_of_second_sheet_by_the_dipole_eV": -0.053, "before_relaxing": {"symbols": ["Sb", "Sb", "Sb", "Sb", "Sb", "Sb", "Sb", "Sb", "Sb", "Sb", "Sb", "Sb", "Sb", "Sb", "Sb", "Sb", "Sb", "Sb", "Sb", "Sb", "Sb", "Sb", "Sb", "Sb", "Sb", "Sb", "Se", "Ga", "Ga", "Se", "Se", "Ga", "Ga", "Se", "Se", "Ga", "Ga", "Se", "Se", "Ga", "Ga", "Se", "Se", "Ga", "Ga", "Se", "Se", "Ga", "Ga", "Se", "Se", "Ga", "Ga", "Se", "Se", "Ga", "Ga", "Se", "Se", "Ga", "Ga", "Se", "Se", "Ga", "Ga", "Se", "Se", "Ga", "Ga", "Se", "Se", "Ga", "Ga", "Se", "Se", "Ga", "Ga", "Se", "Se", "Ga", "Ga", "Se", "Se", "Ga", "Ga", "Se", "Se", "Ga", "Ga", "Se"], "cell": [[14.842808, 0.0, 0.0], [-7.421404, 12.854248, 0.0], [0.0, 0.0, 24.252374]], "positions": [[-3.425263, 11.86546, 7.0], [-1.712631, 10.217478, 8.631252], [0.570877, 10.876671, 7.0], [2.283509, 9.22869, 8.631252], [4.567018, 9.887883, 7.0], [6.27965, 8.239902, 8.631252], [8.563159, 8.899095, 7.0], [10.275791, 7.251113, 8.631252], [-2.283509, 7.910306, 7.0], [-0.570877, 6.262325, 8.631252], [1.712632, 6.921518, 7.0], [3.425264, 5.273537, 8.631252], [5.708772, 5.93273, 7.0], [7.421404, 4.284749, 8.631252], [9.704913, 4.943941, 7.0], [11.417545, 3.29596, 8.631252], [-1.141754, 3.955153, 7.0], [0.570878, 2.307172, 8.631252], [2.854386, 2.966365, 7.0], [4.567018, 1.318384, 8.631252], [6.850527, 1.977577, 7.0], [8.563159, 0.329595, 8.631252], [10.846667, 0.988788, 7.0], [5.137895, 12.195055, 8.631252], [0.0, 0.0, 7.0], [-5.708772, 11.206267, 8.631252], [-3.400702, 8.739499, 17.252374], [-5.256053, 9.810686, 16.088293], [-5.256053, 9.810686, 13.656333], [-3.400702, 8.739499, 12.492252], [0.31, 8.739499, 17.252374], [-1.545351, 9.810686, 16.088293], [-1.545351, 9.810686, 13.656333], [0.31, 8.739499, 12.492252], [4.020702, 8.739499, 17.252374], [2.165351, 9.810686, 16.088293], [2.165351, 9.810686, 13.656333], [4.020702, 8.739499, 12.492252], [7.731404, 8.739499, 17.252374], [5.876053, 9.810686, 16.088293], [5.876053, 9.810686, 13.656333], [7.731404, 8.739499, 12.492252], [-1.545351, 5.525937, 17.252374], [-3.400702, 6.597124, 16.088293], [-3.400702, 6.597124, 13.656333], [-1.545351, 5.525937, 12.492252], [2.165351, 5.525937, 17.252374], [0.31, 6.597124, 16.088293], [0.31, 6.597124, 13.656333], [2.165351, 5.525937, 12.492252], [5.876053, 5.525937, 17.252374], [4.020702, 6.597124, 16.088293], [4.020702, 6.597124, 13.656333], [5.876053, 5.525937, 12.492252], [9.586755, 5.525937, 17.252374], [7.731404, 6.597124, 16.088293], [7.731404, 6.597124, 13.656333], [9.586755, 5.525937, 12.492252], [0.31, 2.312375, 17.252374], [-1.545351, 3.383562, 16.088293], [-1.545351, 3.383562, 13.656333], [0.31, 2.312375, 12.492252], [4.020702, 2.312375, 17.252374], [2.165351, 3.383562, 16.088293], [2.165351, 3.383562, 13.656333], [4.020702, 2.312375, 12.492252], [7.731404, 2.312375, 17.252374], [5.876053, 3.383562, 16.088293], [5.876053, 3.383562, 13.656333], [7.731404, 2.312375, 12.492252], [11.442106, 2.312375, 17.252374], [9.586755, 3.383562, 16.088293], [9.586755, 3.383562, 13.656333], [11.442106, 2.312375, 12.492252], [-5.256053, 11.953061, 17.252374], [0.31, 0.17, 16.088293], [0.31, 0.17, 13.656333], [-5.256053, 11.953061, 12.492252], [-1.545351, 11.953061, 17.252374], [4.020702, 0.17, 16.088293], [4.020702, 0.17, 13.656333], [-1.545351, 11.953061, 12.492252], [2.165351, 11.953061, 17.252374], [7.731404, 0.17, 16.088293], [7.731404, 0.17, 13.656333], [2.165351, 11.953061, 12.492252], [5.876053, 11.953061, 17.252374], [11.442106, 0.17, 16.088293], [11.442106, 0.17, 13.656333], [5.876053, 11.953061, 12.492252]]}, "relaxed": {"symbols": ["Sb", "Sb", "Sb", "Sb", "Sb", "Sb", "Sb", "Sb", "Sb", "Sb", "Sb", "Sb", "Sb", "Sb", "Sb", "Sb", "Sb", "Sb", "Sb", "Sb", "Sb", "Sb", "Sb", "Sb", "Sb", "Sb", "Se", "Ga", "Ga", "Se", "Se", "Ga", "Ga", "Se", "Se", "Ga", "Ga", "Se", "Se", "Ga", "Ga", "Se", "Se", "Ga", "Ga", "Se", "Se", "Ga", "Ga", "Se", "Se", "Ga", "Ga", "Se", "Se", "Ga", "Ga", "Se", "Se", "Ga", "Ga", "Se", "Se", "Ga", "Ga", "Se", "Se", "Ga", "Ga", "Se", "Se", "Ga", "Ga", "Se", "Se", "Ga", "Ga", "Se", "Se", "Ga", "Ga", "Se", "Se", "Ga", "Ga", "Se", "Se", "Ga", "Ga", "Se"], "cell": [[14.842808, 0.0, 0.0], [-7.421404, 12.854248, 0.0], [0.0, 0.0, 24.168581]], "positions": [[-3.425666, 11.861059, 7.005768], [-1.713926, 10.214468, 8.627152], [0.569104, 10.877435, 7.00935], [2.282283, 9.230297, 8.626999], [4.564079, 9.885666, 7.00539], [6.275394, 8.237311, 8.625235], [8.559074, 8.893556, 7.003842], [10.27348, 7.250583, 8.626333], [-2.285274, 7.910075, 7.007371], [-0.566356, 6.265876, 8.621781], [1.716353, 6.922831, 7.006527], [3.431853, 5.272815, 8.622249], [5.71152, 5.931479, 7.004119], [7.42145, 4.286063, 8.62901], [9.700184, 4.947494, 7.003887], [11.415345, 3.304548, 8.617659], [-1.142404, 3.959992, 7.002428], [0.573518, 2.306928, 8.607731], [2.860312, 2.966319, 7.002339], [4.569713, 1.312828, 8.62007], [6.851206, 1.980641, 7.005458], [8.559079, 0.333042, 8.625331], [10.841132, 0.993539, 7.004076], [5.130208, 12.197645, 8.614495], [-0.002734, -0.002762, 7.0], [-5.714152, 11.199093, 8.616053], [-3.400816, 8.73902, 17.166944], [-5.255335, 9.810045, 15.987009], [-5.252547, 9.811063, 13.560273], [-3.398579, 8.741742, 12.372662], [0.309099, 8.739218, 17.167152], [-1.545172, 9.809716, 15.986069], [-1.543316, 9.81255, 13.557519], [0.308585, 8.739541, 12.37164], [4.019762, 8.738667, 17.166976], [2.164847, 9.808573, 15.986219], [2.167506, 9.810376, 13.557809], [4.023532, 8.739952, 12.37306], [7.731347, 8.73853, 17.166728], [5.876009, 9.808767, 15.987216], [5.879619, 9.808663, 13.560948], [7.737637, 8.742246, 12.37442], [-1.546675, 5.525954, 17.167683], [-3.400913, 6.596138, 15.986502], [-3.401322, 6.598556, 13.558504], [-1.550203, 5.521905, 12.380344], [2.164238, 5.526502, 17.167495], [0.30857, 6.59617, 15.986984], [0.309697, 6.599817, 13.56028], [2.158584, 5.528394, 12.379151], [5.875258, 5.525622, 17.166009], [4.019511, 6.5958, 15.986451], [4.023163, 6.598856, 13.557938], [5.87457, 5.528548, 12.370065], [9.585793, 5.525161, 17.166204], [7.73136, 6.595811, 15.985962], [7.733479, 6.59762, 13.556372], [9.587037, 5.523098, 12.371065], [0.309163, 2.312116, 17.168581], [-1.546287, 3.381848, 15.988732], [-1.546732, 3.385587, 13.566491], [0.306553, 2.312837, 12.395937], [4.02056, 2.312421, 17.167628], [2.164449, 3.382679, 15.988451], [2.167602, 3.388244, 13.565458], [4.016527, 2.319561, 12.38163], [7.730578, 2.311371, 17.166516], [5.875896, 3.3819, 15.986507], [5.879064, 3.387202, 13.558202], [7.730914, 2.311398, 12.371742], [11.440583, 2.311066, 17.167756], [9.586801, 3.381133, 15.986681], [9.58663, 3.384761, 13.558884], [11.442799, 2.304258, 12.384547], [-5.25551, 11.952294, 17.168053], [0.310304, 0.168445, 15.989313], [0.313415, 0.170634, 13.568652], [-5.251498, 11.960517, 12.386566], [-1.545299, 11.952278, 17.167336], [4.021431, 0.169152, 15.987596], [4.025324, 0.173925, 13.56261], [-1.544275, 11.95736, 12.373764], [2.164241, 11.951601, 17.167351], [7.731815, 0.167606, 15.986244], [7.733887, 0.171696, 13.55774], [2.169194, 11.949527, 12.374897], [5.875422, 11.951581, 17.168259], [11.442128, 0.166859, 15.987912], [11.443411, 0.16856, 13.563662], [5.883767, 11.951808, 12.388556]]}}, "notes_on_the_results": {"warnings": ["One barrier is too near zero for this method to settle the type of alignment."]}, "run_times": ["r²SCAN+rVV10 relaxation of a free sheet in VASP, on 8×8 k-points (2 atoms): 122 s on 16 vCPUs (AMD EPYC).", "r²SCAN and HSE06 bands of a free sheet in VASP, on 12×12 k-points, 2 runs (2 to 4 atoms): 105 to 232 s each on 16 vCPUs (AMD EPYC).", "r²SCAN bands of a free sheet with spin–orbit coupling in VASP, on 24×24 k-points, 2 runs (2 to 4 atoms): 168 to 278 s each on 16 vCPUs (AMD EPYC).", "r²SCAN+rVV10 relaxation of a free sheet in VASP, on 9×9 k-points (4 atoms): 320 s on 16 vCPUs (AMD EPYC).", "r²SCAN+rVV10 search for the stack's spacing in VASP, on 2×2 k-points (90 atoms): 7,145 s on 60 vCPUs (AMD EPYC).", "r²SCAN+rVV10 relaxation of the stack in VASP, on 2×2 k-points (90 atoms): 4,534 s on 60 vCPUs (AMD EPYC).", "r²SCAN+rVV10 energy and dipole of the stack in VASP, on 2×2 k-points (90 atoms): 1,376 s on 60 vCPUs (AMD EPYC).", "r²SCAN+rVV10 energy and dipole of the stack's lower sheet in VASP, on 2×2 k-points (26 atoms): 561 s on 60 vCPUs (AMD EPYC).", "r²SCAN+rVV10 energy and dipole of the stack's upper sheet in VASP, on 2×2 k-points (64 atoms): 4,344 s on 60 vCPUs (AMD EPYC)."]}